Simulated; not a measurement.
{"formula": "SrZn2F6", "space_group": "C2/m", "property": "large polarons", "method": {"name": "r²SCAN, by Fröhlich's model and Feynman's solution of it, from the band masses, the Born charges and the vibrations at Γ", "program": "dft", "known_error": "In our tests on six simple semiconductors and halides, the electrons' coupling lay within 20% of the value that follows from measurements in five (listed by Devreese, arXiv:cond-mat/0004497) and was half of it in CuCl (whose measured phonon we took from memory), and holes, edges of d or f bands and compounds of Pb, Bi or Po weren't tested."}, "notes": ["Masses are in electron masses, at the polar phonons' energy from each band edge, and α is the Fröhlich coupling. The model leaves out short-range forces, which can trap a carrier whatever its α.", "Here k is in the reciprocal vectors of the cell that is given.", "The remaining notes are on the crystal's structure and ground state.", "The gap of a halide in r²SCAN is typically 25 to 35% too narrow, by our tests."], "caution": "Some of these results are doubtful; see the notes after them.", "values": {"electron_frohlich_coupling": 4.59, "electron_polaron_binding_meV": 205, "electron_polaron_mass_m_e": 1.8, "hole_frohlich_coupling": 16.9, "hole_polaron_binding_meV": null, "hole_polaron_mass_m_e": null, "mean_longitudinal_polar_phonon_meV": 42}, "structure": {"cell": {"a": 10.188, "b": 4.01, "c": 7.389, "beta": 119.24}, "sites": [["Sr", "2a", 0, 0, 0], ["Zn", "4i", 0.1731, 0, 0.5931], ["F", "4i", 0.0175, 0, 0.6844], ["F", "4i", 0.2855, 0, 0.4154], ["F", "4i", 0.3422, 0, 0.877]], "relaxed_in": "r²SCAN", "starting_structure": "a calculated one from the Alexandria database"}, "ground_state": {"method": "r²SCAN", "program": "dft", "energy_above_hull_meV_per_atom": 28, "magnetic_order": "none"}, "notes_on_the_results": {"notes": ["ε∞ is 2.15 and ε₀ is 7.53, and 1/ε∞ − 1/ε₀, as a mean over directions, is 0.330. The longitudinal polar modes that screen most lie between 20 and 59 meV.", "Electrons, at Γ: the conductivity mass is 0.55, and α uses ⟨√m⟩² = 0.55. Summed over the polar modes, α is 4.59, and with a mean phonon of 42 meV the length √(ħ/2mω) is 12.8 Å. The polaron is bound by 205 meV, and its mass is 1.8.", "Holes, at a point near k = (0.02, 0.47, −0.49): the conductivity mass is 5.9, and α uses ⟨√m⟩² = 7.5. Summed over the polar modes, α is 16.90, and with a mean phonon of 42 meV the length √(ħ/2mω) is 3.5 Å. The polaron is bound by 1380 meV, and its mass is 24000. With the band's anisotropy, the coupling is taken to add to the polaron's mass as α = 21.82 would in a round band. By direction and band, the masses run from about 3.7 to 61 or more, so one mass stands for them only roughly. The polaron's binding and mass count as no value, since so strongly coupled a carrier may well trap itself and hop, which a large polaron's model doesn't describe.", "The remaining notes are on the crystal's structure and ground state.", "Another structure of this formula, one from Alexandria in space group P-31m, lies 16 meV per atom below the crystal."]}, "run_times": {"this_property": ["r²SCAN DFPT Γ-point phonons, permittivity and Born charges with their ground state (9 atoms, 72 k-points, further k-points of its own for the field's response): 21 s on 16 vCPUs (Intel Xeon).", "r²SCAN single point with band energies, 5 runs (9 atoms, 72 k-points): from 7 s (bands at 1 k-point) to 11 s (bands at 105 k-points) on 4 vCPUs (Intel Xeon), summing to 41 s.", "r²SCAN single point with band energies (9 atoms, 72 k-points, bands at 393 k-points): 10 s on 16 vCPUs (Intel Xeon).", "Together these used 11 vCPU-minutes."]}}